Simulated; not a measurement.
{"formula": "SrAgF4", "space_group": "C2/m", "property": "orbital make-up of the electronic states", "method": {"name": "r²SCAN, with Löwdin's projections of the states", "program": "our DFT code", "known_error": "In our tests on 61 crystals, our DFT code and VASP agreed within 0.05 eV on a centre and 1 point on a share nine times in ten, but another choice of orbitals often changes a share by 10 to 60% of itself, and typically moves a centre by 0.1 eV, or by 0.3 for an early metal's d and 0.7 for a metal's p."}, "notes": ["Our DFT code projects the states on free atoms' orbitals, made orthogonal by Löwdin's method, and our own script averages over energy, so counts and shares are approximate.", "A shell's centre is the mean energy of the middle 80% of its filled states, over all its element's atoms, and its marks are the means around their 10% and 90% points. Its count includes its share of the bonds, so a formally empty shell has one too.", "What a shell has below the lowest energy that is counted, as in the 2s bands of N, O and F, is left out, so its count can be short.", "Energies are from the valence-band top, and states are counted down to −12 eV. A shell may have gaps between its marks, so its centre is a mean and needn't be a level. Weight in a distant band can pull a mark far out, and the centre too.", "The shares of the highest filled and the lowest empty state are means over any states that are degenerate with them. Those within 0.3 eV can differ, since a flatter band nearby can outweigh that state.", "The rest of the states lies in shells that aren't named, such as most elements' outer s, or in no orbital, as between the atoms. Most metals' empty p shells aren't projected on, so their neighbours' counts and shares take in part of that weight.", "The empty d shell of Sr is projected on for the shares, and not for the counts.", "The d shell of Sr is wide enough to take in part of the neighbours' states, so its weight in the filled states can be too high.", "The remaining notes are on the crystal's structure and ground state.", "r²SCAN can choose the wrong magnetic order, or give one to a crystal that really has none."], "caution": "The crystal's structure or ground state is in some doubt; see the notes after the results.", "structure": {"cell": {"a": 5.868, "b": 5.796, "c": 5.549, "beta": 99.98}, "sites": [["Ag", "2a", 0, 0, 0], ["Sr", "2d", 0, 0.5, 0.5], ["F", "8j", 0.1891, 0.2379, 0.2428]], "relaxed_in": "r²SCAN", "starting_structure": "a calculated one from the Alexandria database"}, "values": {"filled_shells": {"Ag 4d": {"electrons_per_atom": 9.3, "centre_eV": -2.35, "lower_mark_eV": -4.6, "upper_mark_eV": -0.8}, "F 2p": {"electrons_per_atom": 5.7, "centre_eV": -2.82, "lower_mark_eV": -4.3, "upper_mark_eV": -1.3}}, "shares_within_0.3_eV_of_the_valence_band_top_percent": {"F 2p": 52, "Ag 4d": 45, "Sr 4d": 1, "the rest": 2}, "shares_within_0.3_eV_of_the_conduction_band_bottom_percent": {"Ag 4d": 58, "F 2p": 38, "Sr 4d": 1, "the rest": 3}, "shares_of_the_highest_filled_state_percent": {"F 2p": 53, "Ag 4d": 45, "the rest": 2}, "shares_of_the_lowest_empty_state_percent": {"Ag 4d": 59, "F 2p": 37, "Sr 4d": 2, "the rest": 3}}, "ground_state": {"method": "r²SCAN", "program": "our DFT code", "energy_above_hull_meV_per_atom": 26, "magnetic_order": "antiferromagnetic"}, "notes_on_the_results": {"notes": ["The remaining notes are on the crystal's structure and ground state.", "The crystal lies 26 meV per atom above another structure of this formula, one built by analogy with a form of SrCuF₄, in space group I4/mcm.", "Without a U, the gap in r²SCAN of a compound with moments on an open d shell can be several times too narrow."]}, "run_times": {"this_property": ["Our DFT code, r²SCAN single point with density of states, 2 runs (12 atoms, 90 k-points, 980-point k-mesh for the density of states, spin-polarised): 38 to 42 s each on 16 vCPUs (AMD EPYC).", "Of these, the runs added for the analysis of the shells (methods run: r²SCAN) used 11 vCPU-minutes.", "Of these, the runs added for the analysis of the band edges (methods run: r²SCAN) used 10 vCPU-minutes.", "A calculation may also rest on runs that weren't added for it."]}}